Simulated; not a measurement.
{"series": "Ions by the loss of I from AlBrₙI, in the gas", "what_changes": "the number of Br ligands, n", "about": "These values are gathered from the members' own records, and the series may have further members that aren't given here. A pair of members is compared in the methods that have both. The methods disagree on it if two put it in opposite orders, each by more than any stated margin, and it's otherwise too close to tell if one is within that margin. Signs are counted likewise. A percentage is null where the mean size is within the margin. Agreement between methods doesn't show that they're right.", "quantities": [{"quantity": "the threshold at 0 K of dissociative attachment, with the electron on what is lost, in eV", "methods_and_checks": ["A threshold is the least energy that an electron has to bring for the parts at rest, with no barrier or resonance calculated, and a negative one means that the step gives out energy. Single points in PySCF, in a triple-zeta basis with diffuse functions (quadruple zeta for CCSD(T)), on ωB97X-D3(BJ) structures, with a shared spin–orbit shift and, unless the value is vertical, zero-point energy. A member may never have been made. Each ion has the lowest form that any start reached. Other isomers weren't searched for, and may lie lower. Thresholds of attachment aren't checked against measurements."], "members": [{"member": "e⁻ + AlI → Al + I⁻", "ωB97M-V": 0.77, "PBE0-D3(BJ)": 0.7, "r²SCAN-D4": 0.65, "B2GP-PLYP-D3(BJ)": 0.79, "CCSD(T)": 0.68}, {"member": "e⁻ + AlBrI → AlBr + I⁻", "ωB97M-V": -1.56, "PBE0-D3(BJ)": -1.19, "r²SCAN-D4": -1.07, "B2GP-PLYP-D3(BJ)": -1.27, "CCSD(T)": -1.42}, {"member": "e⁻ + AlBr2I → AlBr2 + I⁻", "ωB97M-V": 0.44, "PBE0-D3(BJ)": 0.37, "r²SCAN-D4": 0.3, "B2GP-PLYP-D3(BJ)": 0.46, "CCSD(T)": 0.43}], "agreement": {"margin": 0.05, "all methods": {"on_each_member's_sign": {"agree": 3, "disagree": 0}, "on_each_pair's_order": {"agree": 3, "disagree": 0}}, "PBE0-D3(BJ) against ωB97M-V": {"on_each_member's_sign": {"agree": 3, "disagree": 0}, "on_each_pair's_order": {"agree": 3, "disagree": 0}, "mean_difference": 0.0767, "mean_absolute_difference_as_percent_of_the_mean_size": 18.4, "mean_absolute_difference_in_changes_between_members_as_percent_of_their_mean_size": 18.9}, "r²SCAN-D4 against ωB97M-V": {"on_each_member's_sign": {"agree": 3, "disagree": 0}, "on_each_pair's_order": {"agree": 3, "disagree": 0}, "mean_difference": 0.0767, "mean_absolute_difference_as_percent_of_the_mean_size": 27.1, "mean_absolute_difference_in_changes_between_members_as_percent_of_their_mean_size": 27.0}, "B2GP-PLYP-D3(BJ) against ωB97M-V": {"on_each_member's_sign": {"agree": 3, "disagree": 0}, "on_each_pair's_order": {"agree": 3, "disagree": 0}, "mean_difference": 0.11, "mean_absolute_difference_as_percent_of_the_mean_size": 11.9, "mean_absolute_difference_in_changes_between_members_as_percent_of_their_mean_size": 11.6}, "CCSD(T) against ωB97M-V": {"on_each_member's_sign": {"agree": 3, "disagree": 0}, "on_each_pair's_order": {"agree": 3, "disagree": 0}, "mean_difference": 0.0133, "mean_absolute_difference_as_percent_of_the_mean_size": 8.7, "mean_absolute_difference_in_changes_between_members_as_percent_of_their_mean_size": 9.9}}}, {"quantity": "the threshold at 0 K of dissociative ionisation, in eV", "methods_and_checks": ["A threshold is the least energy that an electron has to bring for the parts at rest, with no barrier or resonance calculated, and a negative one means that the step gives out energy. Single points in PySCF, in a triple-zeta basis with diffuse functions (quadruple zeta for CCSD(T)), on ωB97X-D3(BJ) structures, with a shared spin–orbit shift and, unless the value is vertical, zero-point energy. A member may never have been made. Each ion has the lowest form that any start reached. Other isomers weren't searched for, and may lie lower. The check that follows covers only the members that are marked as within it. On 16 measured thresholds of dissociative ionisation (of halomethanes, three hydrides and three carbonyls), ωB97M-V is off by a mean of 0.25 eV (2.1%), which passes the limit of 3% that was set beforehand, as do its trends."], "members": [{"member": "e⁻ + AlI → Al⁺ + I + 2 e⁻", "ωB97M-V": 9.35, "PBE0-D3(BJ)": 9.75, "r²SCAN-D4": 9.82, "B2GP-PLYP-D3(BJ)": 9.58, "CCSD(T)": 9.59}, {"member": "e⁻ + AlBrI → AlBr⁺ + I + 2 e⁻", "ωB97M-V": 10.46, "PBE0-D3(BJ)": 10.72, "r²SCAN-D4": 10.74, "B2GP-PLYP-D3(BJ)": 10.59, "CCSD(T)": 10.58}, {"member": "e⁻ + AlBr2I → AlBr2⁺ + I + 2 e⁻", "ωB97M-V": 10.85, "PBE0-D3(BJ)": 10.99, "r²SCAN-D4": 10.99, "B2GP-PLYP-D3(BJ)": 10.91, "CCSD(T)": 10.92}], "agreement": {"margin": 0.05, "all methods": {"on_each_member's_sign": {"agree": 3, "disagree": 0}, "on_each_pair's_order": {"agree": 3, "disagree": 0}}, "PBE0-D3(BJ) against ωB97M-V": {"on_each_member's_sign": {"agree": 3, "disagree": 0}, "on_each_pair's_order": {"agree": 3, "disagree": 0}, "mean_difference": 0.267, "mean_absolute_difference_as_percent_of_the_mean_size": 2.6, "mean_absolute_difference_in_changes_between_members_as_percent_of_their_mean_size": 17.3}, "r²SCAN-D4 against ωB97M-V": {"on_each_member's_sign": {"agree": 3, "disagree": 0}, "on_each_pair's_order": {"agree": 3, "disagree": 0}, "mean_difference": 0.297, "mean_absolute_difference_as_percent_of_the_mean_size": 2.9, "mean_absolute_difference_in_changes_between_members_as_percent_of_their_mean_size": 22.0}, "B2GP-PLYP-D3(BJ) against ωB97M-V": {"on_each_member's_sign": {"agree": 3, "disagree": 0}, "on_each_pair's_order": {"agree": 3, "disagree": 0}, "mean_difference": 0.14, "mean_absolute_difference_as_percent_of_the_mean_size": 1.4, "mean_absolute_difference_in_changes_between_members_as_percent_of_their_mean_size": 11.3}, "CCSD(T) against ωB97M-V": {"on_each_member's_sign": {"agree": 3, "disagree": 0}, "on_each_pair's_order": {"agree": 3, "disagree": 0}, "mean_difference": 0.143, "mean_absolute_difference_as_percent_of_the_mean_size": 1.4, "mean_absolute_difference_in_changes_between_members_as_percent_of_their_mean_size": 11.3}}}, {"quantity": "the threshold at 0 K of dissociative attachment, with the electron on what remains, in eV", "methods_and_checks": ["A threshold is the least energy that an electron has to bring for the parts at rest, with no barrier or resonance calculated, and a negative one means that the step gives out energy. Single points in PySCF, in a triple-zeta basis with diffuse functions (quadruple zeta for CCSD(T)), on ωB97X-D3(BJ) structures, with a shared spin–orbit shift and, unless the value is vertical, zero-point energy. A member may never have been made. Each ion has the lowest form that any start reached. Other isomers weren't searched for, and may lie lower. Thresholds of attachment aren't checked against measurements."], "members": [{"member": "e⁻ + AlI → Al⁻ + I", "ωB97M-V": 3.37, "PBE0-D3(BJ)": 3.16, "r²SCAN-D4": 3.07, "B2GP-PLYP-D3(BJ)": 3.4, "CCSD(T)": 3.19}, {"member": "e⁻ + AlBrI → AlBr⁻ + I", "ωB97M-V": 1.23, "PBE0-D3(BJ)": 1.38, "r²SCAN-D4": 1.49, "B2GP-PLYP-D3(BJ)": 1.42, "CCSD(T)": 1.24}, {"member": "e⁻ + AlBr2I → AlBr2⁻ + I", "ωB97M-V": 0.78, "PBE0-D3(BJ)": 0.96, "r²SCAN-D4": 1.07, "B2GP-PLYP-D3(BJ)": 0.98, "CCSD(T)": 0.87}], "agreement": {"margin": 0.05, "all methods": {"on_each_member's_sign": {"agree": 3, "disagree": 0}, "on_each_pair's_order": {"agree": 3, "disagree": 0}}, "PBE0-D3(BJ) against ωB97M-V": {"on_each_member's_sign": {"agree": 3, "disagree": 0}, "on_each_pair's_order": {"agree": 3, "disagree": 0}, "mean_difference": 0.04, "mean_absolute_difference_as_percent_of_the_mean_size": 10.0, "mean_absolute_difference_in_changes_between_members_as_percent_of_their_mean_size": 15.1}, "r²SCAN-D4 against ωB97M-V": {"on_each_member's_sign": {"agree": 3, "disagree": 0}, "on_each_pair's_order": {"agree": 3, "disagree": 0}, "mean_difference": 0.0833, "mean_absolute_difference_as_percent_of_the_mean_size": 15.8, "mean_absolute_difference_in_changes_between_members_as_percent_of_their_mean_size": 22.8}, "B2GP-PLYP-D3(BJ) against ωB97M-V": {"on_each_member's_sign": {"agree": 3, "disagree": 0}, "on_each_pair's_order": {"agree": 3, "disagree": 0}, "mean_difference": 0.14, "mean_absolute_difference_as_percent_of_the_mean_size": 7.8, "mean_absolute_difference_in_changes_between_members_as_percent_of_their_mean_size": 6.6}, "CCSD(T) against ωB97M-V": {"on_each_member's_sign": {"agree": 3, "disagree": 0}, "on_each_pair's_order": {"agree": 3, "disagree": 0}, "mean_difference": -0.0267, "mean_absolute_difference_as_percent_of_the_mean_size": 5.2, "mean_absolute_difference_in_changes_between_members_as_percent_of_their_mean_size": 10.4}}}]}